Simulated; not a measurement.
{"formula": "NaLi2IBr2", "space_group": "Cmc2_1", "property": "spin–orbit splittings at the band edges", "method": {"name": "r²SCAN with spin–orbit coupling", "program": "dft", "known_error": "In our tests on 11 semiconductors with no atom heavier than tellurium, r²SCAN's split-off energies were typically 5% under the measured ones (in Carrier and Wei, arXiv:cond-mat/0403409), while its gaps are usually too narrow, and its spin splittings have had only one test against measurement (Sakano et al., arXiv:1205.3005)."}, "notes": ["The bands, and so the gap, were made self-consistent with spin–orbit coupling, with no atom moved.", "The remaining notes are on the crystal's structure and ground state.", "The gap of a halide in r²SCAN+rVV10 is typically 25 to 35% too narrow, by our tests.", "With spin–orbit coupling a gap in r²SCAN+rVV10 is usually too narrow, so it needn't be nearer the real one than the gap without."], "values": {"r²SCAN_gap_without_the_coupling_eV": 4.95, "r²SCAN_gap_with_the_coupling_eV": 4.71, "valence_top_at": "Γ", "conduction_bottom_at": "Γ", "valence_spin_splitting_meV": 0, "valence_spin_splitting_coefficient_α_eV_Å": "under 0.05", "conduction_spin_splitting_meV": 0, "conduction_spin_splitting_coefficient_α_eV_Å": "under 0.05"}, "structure": {"cell": {"a": 14.195, "b": 7.478, "c": 6.582}, "sites": [["Na", "4a", 0, 0.2013, 0], ["Li", "8b", 0.1795, 0.3461, 0.4173], ["I", "4a", 0, 0.2147, 0.5135], ["Br", "8b", 0.1855, 0.338, 0.0372]], "relaxed_in": "r²SCAN+rVV10", "starting_structure": "a calculated one from the Alexandria database"}, "ground_state": {"method": "r²SCAN+rVV10", "program": "dft", "energy_above_hull_meV_per_atom": 42, "magnetic_order": "none"}, "notes_on_the_results": {"notes": ["Without the coupling, the valence edge at Γ has three levels within 209 meV. With it, the second pair of levels there lies 129 meV lower than the first, and the third 567 meV lower. The closest fit to one threefold level has a split-off energy of 479 meV. That doesn't count as a value, since without the coupling another level lies 456 meV lower, and the coupling here may be strong enough to mingle the two.", "Without the coupling, the conduction edge isn't a threefold level that lies clear of the other bands, so it gets no split-off energy.", "Spins at the valence edge: the band's two branches lie within 1 meV of each other. Near Γ they have no splitting that is linear in k, or one with a coefficient under 0.05 eV Å. The fit gives about 0.011, which is too small to be resolved here.", "Spins at the conduction edge: the band's two branches lie within 1 meV of each other. Near Γ they have no splitting that is linear in k, or one with a coefficient under 0.05 eV Å."]}, "run_times": {"this_property": ["r²SCAN single point, 2 runs (12 atoms): 20 s (36 k-points) and 23 s (120 k-points) on 4 vCPUs (Intel Xeon).", "r²SCAN single point with band energies (12 atoms, 36 k-points, bands at 51 k-points): 16 s on 16 vCPUs (Intel Xeon).", "r²SCAN single point with band energies (12 atoms, 36 k-points, bands at 4 k-points): 13 s on 4 vCPUs (Intel Xeon).", "r²SCAN+SOC single point with band energies (12 atoms, 36 k-points, with a search for the band edges over many further k-points): 50 s on 16 vCPUs (Intel Xeon).", "Together these used 21 vCPU-minutes."]}}